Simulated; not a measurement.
{"formula": "LaNiGa6", "space_group": "P4/mmm", "property": "relaxed structure and formation energy", "method": {"name": "r²SCAN", "program": "dft", "known_error": "On alloys and other crystals with few anions or none in our tests, it missed measured formation enthalpies by 0.05 eV per atom and volumes by 1.5% on average. Its competing phases and elements may have used one too. Put on one zero, their energies agreed within 0.13 meV per atom in nine of ten, but about one magnetic run in fifty ended in another state."}, "notes": ["A learned potential took the relaxation's first steps, and DFT finished it. No distortion of lower symmetry was looked for, except any that an order of spins or orbitals brings, so the crystal may be unstable against one.", "The hull is built from a list of measured and predicted phases of these elements, in the same method. Most of those were relaxed by a learned potential and then loosely by DFT, which in a few left the potential's cell as it was.", "In our tests the cohesive energies of 22 transition metals missed by 0.4 eV per atom on average, and a compound carries its elements' errors in proportion.", "The states at the Fermi level are averaged over about 0.1 eV.", "A label such as Ga1 counts that element's sites, in the structure's order.", "The formation energy is relative to double hcp La, ferromagnetic fcc Ni and α-Ga.", "Our list of phases has no other structure of this formula, so none was compared."], "values": {"formation_energy_eV_per_atom": -0.518, "energy_above_hull_meV_per_atom": 0, "cohesive_energy_eV_per_atom": 3.72, "band_gap_eV": 0.0, "states_at_fermi_level_per_eV_per_atom": 0.25, "unenhanced_sommerfeld_coefficient_mJ_per_K2_per_mol_of_atoms": 0.6, "density_g_per_cm3": 7.12, "volume_Å3_per_atom": 17.97, "magnetic_order": "none", "dimensions_of_bonding": 3, "is_polar": false, "nearest_neighbours_Å": {"Ga–Ga": 2.42, "Ni–Ga": 2.49, "La–Ga": 3.25}, "neighbours": {"La": "16 Ga (8 at 3.25 and 8 at 3.41 Å)", "Ni": "8 Ga at 2.49 Å [cube]", "Ga1": "5 Ga (1 at 2.42 and 4 at 2.58 Å) and 4 La at 3.25 Å", "Ga2": "2 Ni at 2.49 Å, 7 Ga (1 at 2.56, 2 at 2.58 and 4 at 3.02 Å) and 2 La at 3.41 Å"}, "shortest_distances_of_other_pairs_Å": {"La–Ni": 3.94}, "lowest_mixture_of_other_formulas": [{"formula": "La2NiGa10", "space_group": "I4/mmm", "share_of_atoms": 0.812, "formation_energy_eV_per_atom": -0.544, "structure_is_from": "the Materials Project"}, {"formula": "Ni3Ga7", "space_group": "R-3m", "share_of_atoms": 0.125, "formation_energy_eV_per_atom": -0.337, "structure_is_from": "our own calculations"}, {"formula": "Ni2Ga3", "space_group": "P-3m1", "share_of_atoms": 0.062, "formation_energy_eV_per_atom": -0.426, "structure_is_from": "the Materials Project"}], "energy_above_that_mixture_meV_per_atom": -7}, "structure": {"cell": {"a": 4.27, "c": 7.884}, "sites": [["La", "1a", 0, 0, 0], ["Ni", "1b", 0, 0, 0.5], ["Ga", "2h", 0.5, 0.5, 0.1535], ["Ga", "4i", 0, 0.5, 0.3377]], "relaxed_in": "r²SCAN", "before_relaxation": {"source": "a calculated one from the Alexandria database", "space_group": "P4/mmm", "cell": {"a": 4.308, "c": 8.038}, "sites": [["La", "1a", 0, 0, 0], ["Ni", "1b", 0, 0, 0.5], ["Ga", "2h", 0.5, 0.5, 0.1513], ["Ga", "4i", 0, 0.5, 0.3373]]}}, "notes_on_the_results": {"notes": ["The relaxed crystal is itself among the listed phases, one built by analogy with a form of CeNiGa₆.", "No lower state came from starting with parallel or opposed spins."]}, "run_times": {"relaxation_and_ground_state": ["The learned potential PET-OMat, first guess at the structure, which DFT may not use (8 atoms): 15 s on 4 vCPUs (Intel Xeon).", "r²SCAN single point, 9 runs: from 8 s (8 atoms, 256 k-points, light settings) to 22 s (16 atoms, 108 k-points, spin-polarised, light settings) on 4 vCPUs (AMD EPYC), summing to 2.1 min.", "r²SCAN single point (16 atoms, 108 k-points, spin-polarised, light settings): 9 s on 16 vCPUs (AMD EPYC).", "r²SCAN relaxation (8 atoms, 294 k-points, 6 steps): 24 s on 4 vCPUs (AMD EPYC).", "r²SCAN relaxation (8 atoms, 576 k-points, 4 steps): 9 s on 16 vCPUs (AMD EPYC).", "r²SCAN single point with band energies (8 atoms, 294 k-points, bands at 160 k-points): 18 s on 4 vCPUs (AMD EPYC).", "Together these used 17 vCPU-minutes."]}}